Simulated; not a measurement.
{"formula": "Ca5Pt3", "space_group": "I4/mcm", "property": "optical response and colour of a metal", "method": {"name": "r²SCAN", "program": "dft", "known_error": "In our tests on 21 metals, its reflectance near 633 nm missed the measured one by 4 percentage points in the median, but by 19 to 28 in copper, TiN and AuAl₂, and in an earlier test by 38 in VN."}, "notes": ["The spectrum is that of independent particles, without local fields or spin–orbit coupling. The free electrons' damping isn't calculated, but taken as 0.1 eV. The transitions between bands are smeared by 0.1 eV, and their lifetimes, which would smooth peaks and dips, are left out.", "A reflectance is a flat surface's at normal incidence, and the colour is that of its mirror reflection in daylight. They and ε are means over polarisations. The film is free-standing and has that mean ε, and the sunlight is AM1.5G. The sphere is far smaller than the wavelength, and a value for a range is a mean over photon energy.", "The lowest plasmon is taken as the first energy at which ε₁ rises through zero with an ε₂ under 2, or under 5 if that zero is sharp. The strongest peak of energy loss can lie far higher. Over 8 eV ε₁ often grazes zero, so the plasmon can be many eV wide, and another zero could have counted. Its energy hasn't been tested against measurement."], "caution": "The crystal's structure or ground state is in some doubt; see the notes after the results.", "structure": {"cell": {"a": 11.405, "c": 5.957}, "sites": [["Ca", "4b", 0, 0.5, 0.25], ["Ca", "16k", 0.0833, 0.2107, 0], ["Pt", "4a", 0, 0, 0.25], ["Pt", "8h", 0.1553, 0.6553, 0]], "relaxed_in": "r²SCAN", "starting_structure": "a calculated one from the Materials Project"}, "values": {"unscreened_plasma_energy_of_free_electrons_eV": 2.66, "least_unscreened_plasma_energy_over_polarisations_eV": 2.52, "polarisation_of_plasmon_and_onset": "along c", "lowest_plasmon_eV": 8.09, "interband_onset_eV": null, "reflectance_percent": {"450 nm": 37, "550 nm": 56, "633 nm": 61, "650 nm": 62}, "permittivity_at_633_nm": {"ε1": -7.9, "ε2": 14}, "interband_ε2": {"0.5 eV": 42, "0.75 eV": 31, "1 eV": 25, "1.25 eV": 32, "1.5 eV": 27, "2 eV": 13, "3 eV": 5.8, "5 eV": 5.8}, "plasmonic_quality_−ε1/ε2_at_633_nm": 0.56, "colour_CIELAB": {"L*": 79, "a*": 0, "b*": 20, "C*": 20}, "sunlight_absorbed_by_an_opaque_piece_percent": 45, "daylight_through_a_10_nm_film_percent": 41, "width_of_hyperbolic_range_eV": 0.0, "absorption_of_a_small_sphere_in_water_um2_per_um3": {"400 to 700 nm": 29, "700 to 1350 nm": 5.4}, "mean_interband_ε2_from_800_to_2500_nm": 30}, "ground_state": {"method": "r²SCAN", "program": "dft", "energy_above_hull_meV_per_atom": 33, "magnetic_order": "none"}, "notes_on_the_results": {"notes": ["The free electrons' plasma energy is 2.66 eV (2.5 across c and 2.9 along c). The plasmon is given for light polarised along c, where the crystal conducts best. That polarisation's ε₁ first rises through zero at 0.65 eV, but with an ε₂ of 38 that is too damped to count as a plasmon. The lowest zero that is sharp, or has little loss, is the plasmon at 8.09 eV.", "Up to 8 eV, the mean ε₂ of the transitions between bands has a local peak of 9.2 at 4.1 eV. For light polarised along c, the ε₂ of the transitions between bands is already over 1 at 0.3 eV, the lowest energy that is looked at, so no onset is given. A clear window, in which it stays under 1 just above the plasmon, is looked for only where the plasmon lies under 5 eV.", "At 633 nm, depending on the polarisation, it reflects 59% across c and 65% along c, a contrast of 6 points.", "The absorption of a small sphere of it in water has no strong, clear peak between 0.5 and 5 eV, but rises to 90 μm² per μm³ by 5 eV. The sphere's plasmon needs ε₁ near −3.5 and a small ε₂.", "From 2.67 eV to 4.36 eV, ε₁ is negative for one polarisation and positive for another, and that is the widest of several such stretches. But to count as hyperbolic it has to be larger in size than ε₂ in both, and no such range is 0.05 eV wide. Within that stretch it comes nearest at 3.08 eV, where ε is 2.3 + 5.4i across c and −1.9 + 7.0i along c.", "The remaining notes are on the crystal's structure and ground state.", "Another structure of this formula, one built by analogy with a form of Ca₅Zn₃, in space group I4/mcm too but with its atoms arranged differently, lies 26 meV per atom below the crystal."]}, "run_times": {"this_property": ["r²SCAN single point with independent-particle optics (16 atoms, 160 k-points, 188 empty bands): 26 min on 4 vCPUs (AMD EPYC)."]}}